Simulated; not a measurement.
{"formula": "Y6Al3S14", "space_group": "P3", "property": "magnetic moments under pressure", "method": {"name": "r²SCAN, from cells of slightly less and more volume with the shape and atoms relaxed, at 0 K", "program": "dft", "known_error": "In our tests of r²SCAN on three strongly magnetic metals, the net moment's fall with pressure was within 12% of the measured one in two of them, but three times too small in YFe₂, and in 29 crystals whose d ln m/d ln V was 1 or more, another meta-GGA found no magnetic order in half, and typically differed by a factor of two in the rest."}, "caution": "Some of these results are doubtful; see the notes after them.", "values": {"log_moment_slope_with_log_volume": null, "hydrostatic_bulk_modulus_GPa": 65.9}, "structure": {"cell": {"a": 9.564, "c": 6.154}, "sites": [["Y", "3d", 0.0374, 0.4864, 0], ["Y", "3d", 0.2877, 0.1796, 0.493], ["Al", "1a", 0, 0, 0.0656], ["Al", "1b", "1/3", "2/3", 0.5714], ["Al", "1c", "2/3", "1/3", 0.6791], ["S", "1a", 0, 0, 0.7044], ["S", "1b", "1/3", "2/3", 0.209], ["S", "3d", 0.0962, 0.2432, 0.2205], ["S", "3d", 0.1909, 0.7665, 0.727], ["S", "3d", 0.4289, 0.2301, 0.8913], ["S", "3d", 0.5306, 0.0972, 0.4255]], "relaxed_in": "r²SCAN", "starting_structure": "a calculated one from the Alexandria database"}, "ground_state": {"method": "r²SCAN", "program": "dft", "energy_above_hull_meV_per_atom": 46, "magnetic_order": "ferromagnetic", "kind_of_order_is_decided_in_this_method": false}, "notes_on_the_results": {"notes": ["With 2% less and more volume (steps of 0.02 in ln V), and the shape and atoms relaxed, in the same magnetic order, the pressure changes by +1.38 and −1.26 GPa, which is a bulk modulus of 65.9 GPa. Each 1% of volume changes a by 0.33% and c by 0.35%.", "The moments are too weak for a slope, at 0.047 μB per atom. From the squeezed cell to the stretched one, the integral of the spin density's size is 0.045, 0.047 and 0.048 μB per atom.", "Its elastic constants didn't settle whether the structure is mechanically stable, and these results are for it with its symmetry kept.", "The remaining notes are on the crystal's structure and ground state.", "The magnetic order is undecided, since the lowest states are too close to rank with confidence. DFT often gives a metal weak moments that the real one lacks, so this one's may not be real.", "The ground state's Fermi level lies about 0.2 eV below a gap of about 2.7 eV, with 1 hole between them for every 23 atoms. A functional without exact exchange, or a high symmetry, can spread out a carrier that the real crystal traps."]}, "run_times": {"this_property": ["r²SCAN relaxation in a fixed cell, 5 runs (23 atoms, 243 k-points, spin-polarised): from 87 s (1 step) to 3.7 min (5 steps) on 16 vCPUs, summing to 12 min."]}}